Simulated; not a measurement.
{"formula": "SnSbAs", "space_group": "Imm2", "property": "optical response and colour of a metal", "method": {"name": "r²SCAN+rVV10", "program": "dft", "known_error": "In our tests on 21 metals, its reflectance near 633 nm missed the measured one by 4 percentage points in the median, but by 19 to 28 in copper, TiN and AuAl₂, and in an earlier test by 38 in VN."}, "notes": ["The spectrum is that of independent particles, without local fields or spin–orbit coupling. The free electrons' damping isn't calculated, but taken as 0.1 eV. The transitions between bands are smeared by 0.1 eV, and their lifetimes, which would smooth peaks and dips, are left out.", "A reflectance is a flat surface's at normal incidence, and the colour is that of its mirror reflection in daylight. They and ε are means over polarisations. The film is free-standing and has that mean ε, and the sunlight is AM1.5G. The sphere is far smaller than the wavelength, and a value for a range is a mean over photon energy.", "The lowest plasmon is taken as the first energy at which ε₁ rises through zero with an ε₂ under 2, or under 5 if that zero is sharp. The strongest peak of energy loss can lie far higher. Over 8 eV ε₁ often grazes zero, so the plasmon can be many eV wide, and another zero could have counted. Its energy hasn't been tested against measurement."], "values": {"unscreened_plasma_energy_of_free_electrons_eV": 6.7, "least_unscreened_plasma_energy_over_polarisations_eV": 2.24, "polarisation_of_plasmon_and_onset": "along b", "lowest_plasmon_eV": 15.77, "interband_onset_eV": null, "reflectance_percent": {"450 nm": 73, "550 nm": 72, "633 nm": 73, "650 nm": 73}, "permittivity_at_633_nm": {"ε1": -15, "ε2": 29}, "interband_ε2": {"0.5 eV": 80, "0.75 eV": 28, "1 eV": 19, "1.25 eV": 27, "1.5 eV": 38, "2 eV": 28, "3 eV": 16, "5 eV": 5.0}, "plasmonic_quality_−ε1/ε2_at_633_nm": 0.51, "colour_CIELAB": {"L*": 88, "a*": 1, "b*": -1, "C*": 2}, "sunlight_absorbed_by_an_opaque_piece_percent": 28, "daylight_through_a_10_nm_film_percent": 16, "width_of_hyperbolic_range_eV": 0.65, "absorption_of_a_small_sphere_in_water_um2_per_um3": {"400 to 700 nm": 7.6, "700 to 1350 nm": 2.3}, "mean_interband_ε2_from_800_to_2500_nm": 32}, "structure": {"cell": {"a": 4.102, "b": 12.245, "c": 6.288}, "sites": [["Sn", "4d", 0, 0.3226, 0], ["Sb", "2a", 0, 0, 0.0316], ["Sb", "2a", 0, 0, 0.5775], ["As", "4d", 0, 0.3327, 0.5702]], "relaxed_in": "r²SCAN+rVV10", "starting_structure": "a calculated one from the Alexandria database"}, "ground_state": {"method": "r²SCAN+rVV10", "program": "dft", "energy_above_hull_meV_per_atom": 44, "magnetic_order": "none"}, "notes_on_the_results": {"notes": ["The free electrons' plasma energy is 6.70 eV (7.9 along a, 8.2 along b and 2.2 along c). The plasmon is given for light polarised along b, where the crystal conducts best. With the transitions between bands, the lowest plasmon lies at 15.77 eV, where that polarisation's ε₁ rises through zero and ε₂, with the free electrons' part, is 0.22.", "Up to 8 eV, the mean ε₂ of the transitions between bands has local peaks of 42 at 1.6 eV and 7.1 at 5.4 eV. For light polarised along b, the ε₂ of the transitions between bands is already over 1 at 0.3 eV, the lowest energy that is looked at, so no onset is given. A clear window, in which it stays under 1 just above the plasmon, is looked for only where the plasmon lies under 5 eV.", "At 633 nm, by axis, ε is −30 + 24i along a, −31 + 29i along b and 17 + 34i along c. Depending on the polarisation, it reflects 81% along a, 80% along b and 58% along c, a contrast of 23 points.", "Between 0.5 and 5 eV, a small sphere of it in water absorbs with its most prominent peak at 4.82 eV, where its cross-section for each volume is 111 μm² per μm³ and ε is −2.7 + 3.8i for the polarisation that absorbs most. The sphere's plasmon needs ε₁ near −3.5 and a small ε₂.", "From 0.54 eV to 1.19 eV the crystal is hyperbolic: ε₁ is negative for one polarisation and positive for another, and in both larger in size than ε₂. The loss matters least at 0.84 eV, where ε is −102 + 31i along a, −94 + 49i along b and 25 + 7.0i along c. Its lower end is set by the positive ε₁, and just beyond it ε is 10 + 11i along c. Its upper end is set by the negative ε₁, and just beyond it ε is −29 + 30i along b."]}, "run_times": {"this_property": ["r²SCAN+rVV10 single point with independent-particle optics (6 atoms, 432 k-points, 89 bands, k·p interpolation between the k-points): 2.5 min on 4 vCPUs (AMD EPYC)."]}}